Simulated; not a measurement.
{"formula": "AgCuZnSiTe4", "space_group": "I-4", "property": "point defect", "of": {"defect": "P on Si's site"}, "method": {"name": "HSE06 supercell at one k-point, with the atoms held where r²SCAN+rVV10 left them after a search in PBEsol, and corrected for its size", "program": "VASP 6.6.1, with our DFT code for the band gap and the permittivities, our DFT code for the step to the valence-band top, and pydefect 0.10.1 for the correction", "known_error": "Twenty donors' levels were 0.13 eV from measured ones on average, but the eight deeper than 0.1 eV were 0.3 off and the worst 1.2. Any check of this hybrid's levels against measurement, here or in the notes, used r²SCAN's step from the supercell's highest filled level to the valence-band top. None was repeated with the hybrid's own step, which is used here. That step is calculated in our DFT code, and is taken to be the same in VASP."}, "notes": ["Charges from +1 to −1 were calculated, in a supercell of 48 atoms whose images lie 11.3 Å apart. There, at one mean-value k-point, away from Γ, VASP relaxed eleven defect structures with PBEsol, and then, with r²SCAN+rVV10, the best at each charge that the defect held. A relaxation stops, often at its first step in the second functional, once it is predicted to gain under 4 meV more in the first or 8 meV in the second, and that gain is counted. One that runs out of steps may have up to 50 meV left. The size correction (after Kumagai and Oba) uses a static permittivity of 11.1 to 11.9 by axis, from our DFT code's perturbation theory with r²SCAN. That functional gives this crystal a direct gap of only 0.48 eV, so the permittivity is a rough one, from a coarse k-mesh that avoids the points of high symmetry.", "Only the nearest neighbours are listed, so longer bonds may be left out.", "The remaining notes are on the crystal's structure and ground state.", "The ground state's two gaps alone don't show whether spin–orbit coupling has inverted the bands.", "r²SCAN+rVV10 puts Cu's and Ag's filled d levels too high, so such a compound's gap is typically 0.6 to 1.1 eV too narrow, and can close.", "With spin–orbit coupling a gap in r²SCAN+rVV10 is usually too narrow, unless the bands are inverted, so it needn't be nearer the real one than the gap without."], "caution": "Some of these results are doubtful; see the notes after them.", "structure": {"cell": {"a": 6.038, "c": 12.176}, "sites": [["Ag", "2a", 0, 0, 0], ["Cu", "2b", 0, 0, 0.5], ["Zn", "2c", 0, 0.5, 0.25], ["Si", "2d", 0, 0.5, 0.75], ["Te", "8g", 0.228, 0.2461, 0.6266]], "relaxed_in": "r²SCAN+rVV10", "starting_structure": "a calculated one from the Open Quantum Materials Database"}, "values": {"host_band_gap_eV": 0.98, "stable_charges": [1, 0, -1], "transition_levels": [{"charges": "+1/0", "above_valence_band_eV": 0.36, "below_conduction_band_eV": 0.62}, {"charges": "0/-1", "above_valence_band_eV": 0.77, "below_conduction_band_eV": 0.21}]}, "ground_state": {"method": "r²SCAN+rVV10", "program": "our DFT code", "energy_above_hull_meV_per_atom": 28, "magnetic_order": "none"}, "notes_on_the_results": {"notes": ["VASP then ran HSE06 on three of the defect's structures and on the perfect cell, with the atoms held. Those are the states that were stable in r²SCAN or might become so, and the hybrid hasn't tested any other charge. The valence-band top is the perfect cell's highest level, moved by HSE06's own step from its k-point to the true top, and the gap of 1.0 eV is HSE06's by our DFT code. These values leave out spin–orbit coupling, which narrows the ground state's gap by 0.17 eV. The step from the perfect cell's highest filled level to the valence-band top is 0.35 eV, by two HSE06 runs in our DFT code on r²SCAN+rVV10's structures: the perfect supercell at its one k-point, and the crystal's own cell on a k-mesh. Having only one k-point shifts that level, usually downwards through the exact exchange, and counting the step from it cancels that error.", "As the Fermi level rises through the gap, the defect's charge goes from +1 to 0, then −1. (+1/0) lies 0.36 eV above the valence-band top and 0.62 eV below the conduction-band bottom. (0/−1) lies 0.77 eV above the valence-band top and 0.21 eV below the conduction-band bottom.", "Counting from the valence-band top, the study from r²SCAN+rVV10's energies, in the same gap, has (+1/0) at 0.33 eV; (0/−1) at 0.74 eV.", "At a charge of +1, it has 4 Te at 2.54 to 2.57 Å, where Si had 4 Te at 2.55 Å. At a charge of 0, with one unpaired electron and 72% of the atoms' spin on four Te and one P, it has 4 Te at 2.61 Å, where Si had 4 Te at 2.55 Å. At a charge of −1, it has 4 Te at 2.65 to 2.70 Å, where Si had 4 Te at 2.55 Å.", "Not every starting structure settled in the search for a distortion that traps an electron at a charge of +1, so a lower state at a charge of 0 may have been missed."]}, "run_times": {"this_property": ["Our DFT code, r²SCAN single point, 2 runs (8 atoms): 7 s (4×4×4 k-mesh) and 31 s (200 k-points) on 4 vCPUs (Intel Xeon).", "Our DFT code, r²SCAN single point with band energies, 3 runs (8 atoms): from 6 s (5×5×5 k-mesh, bands at 3 k-points) to 46 s (5×5×5 k-mesh, bands at 97 k-points) on 4 vCPUs, summing to 63 s.", "Our DFT code, HSE06 single point with band energies (8 atoms, 75 k-points, bands at 2 k-points): 2.1 min on 16 vCPUs (AMD EPYC).", "Our DFT code, HSE06 single point (8 atoms, 75 k-points): 58 s on 16 vCPUs (AMD EPYC).", "Our DFT code, r²SCAN DFPT permittivity and Born charges with their ground state (8 atoms, 4×4×4 k-mesh): 3.7 min on 16 vCPUs (AMD EPYC).", "Our DFT code, r²SCAN DFPT Γ-point phonons with their ground state (8 atoms, 4×4×4 k-mesh): 13 min on 16 vCPUs (AMD EPYC).", "pydefect, finite-size charge corrections, 12 runs: 2 to 3 s each on 4 vCPUs (AMD EPYC), summing to 25 s.", "Our DFT code, HSE06 single point of the perfect supercell for the step to the valence-band top (48 atoms, 1 k-point): 16 s on 16 vCPUs (Intel Xeon).", "Our DFT code, HSE06 single point with band edges for the step to the valence-band top (8 atoms, 100 k-points): 26 s on 16 vCPUs (Intel Xeon).", "Its runs, timed or not, include those on the perfect crystal, and the semilocal search for the defect's structures."]}}